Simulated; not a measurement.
{"formula": "CaRuF6", "space_group": "R-3", "property": "band gap", "method": {"name": "HSE06, without phonons or spin–orbit coupling", "program": "dft", "known_error": "In our one test on a magnet of a 4d or 5d metal HSE06's gap was about 2 eV wider than the measured one, and in 44 magnetic insulators of 3d metals it missed by 0.7 eV on average."}, "notes": ["The least direct gap is taken within one spin.", "Coordinates of k are in the reciprocal axes of the conventional cell.", "The remaining notes are on the crystal's structure and ground state.", "r²SCAN can choose the wrong magnetic order, or give one to a crystal that really has none."], "caution": "The crystal's structure or ground state is in some doubt; see the notes after the results.", "values": {"band_gap_eV": 2.46, "gap_type": "indirect", "valence_top_at": "zone-boundary point k = (0, 0, 1.5)", "conduction_bottom_at": "zone-boundary point k = (0, 0.5, 1)", "least_direct_gap_eV": 2.53, "least_direct_gap_at": "zone-boundary point k = (0.5, 0, 0.5)"}, "structure": {"cell": {"a": 5.289, "c": 14.831}, "sites": [["Ca", "3a", 0, 0, 0], ["Ru", "3b", 0, 0, 0.5], ["F", "18f", -0.0479, 0.3186, 0.9101]], "relaxed_in": "r²SCAN", "starting_structure": "a calculated one from the Open Quantum Materials Database"}, "ground_state": {"method": "r²SCAN", "program": "dft", "energy_above_hull_meV_per_atom": 0, "band_gap_eV": 0.62, "magnetic_order": "ferromagnetic", "kind_of_order_is_decided_in_this_method": false}, "notes_on_the_results": {"notes": ["Both edges belong to the minority spin.", "The remaining notes are on the crystal's structure and ground state.", "The magnetic order is undecided, since the lowest states are too close to rank with confidence.", "A distortion to a lower symmetry strains the crystal by up to 0.8% and shifts atoms by up to 0.03 Å, which is averaged out in the structure that is given.", "The ground state leaves out spin–orbit coupling, which is strong on Ru, and can change or remove the moments, and with them the order and any gap."]}, "run_times": {"this_property": ["HSE06 single point with band energies (8 atoms, 60 k-points, bands at 10 k-points, spin-polarised): 39 s on 16 vCPUs (AMD EPYC)."]}}